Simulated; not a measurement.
{"formula": "K5HF4", "space_group": "R-3m", "property": "Bader charges", "method": {"name": "r²SCAN, with Bader's analysis of the density", "program": "our DFT code", "known_error": "In our tests on over 100 crystals, our DFT code's and VASP's mean charges of an element differed by 0.01 e in the median, and by about 0.3 e at most, in perchlorates, where our DFT code's match a calculation with all the electrons."}, "notes": ["A Bader charge is not an oxidation state: in a salt it's usually smaller, and in an alloy it also counts how the atoms share the space.", "Our own script averages the atoms' charges, and gives any maximum of the density on a bond between two like atoms of a non-metal or metalloid to those atoms.", "The remaining notes are on the crystal's structure and ground state.", "The gap in r²SCAN is typically 20 to 30% too narrow, by our tests."], "structure": {"cell": {"a": 3.799, "c": 46.507}, "sites": [["K", "3a", 0, 0, 0], ["K", "6c", 0, 0, 0.2026], ["K", "6c", 0, 0, 0.3986], ["H", "3b", 0, 0, 0.5], ["F", "6c", 0, 0, 0.098], ["F", "6c", 0, 0, 0.3007]], "relaxed_in": "r²SCAN", "starting_structure": "a calculated one from the Open Quantum Materials Database"}, "values": {"mean_charges_e": {"K": 0.85, "H": -0.77, "F": -0.87}, "mean_basin_volumes_Å3": {"K": 20.3, "H": 18.9, "F": 18.3}}, "ground_state": {"method": "r²SCAN", "program": "our DFT code", "energy_above_hull_meV_per_atom": 3, "magnetic_order": "none"}, "run_times": {"this_property": ["Our DFT code, r²SCAN single point with Bader charges (10 atoms, 200 k-points): 12 s on 4 vCPUs (Intel Xeon)."]}}